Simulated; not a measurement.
{"formula": "Y3Ge4", "space_group": "Cmcm", "property": "pair of antisites", "of": {"defect": "Ge and Y on each other's sites", "charge": 0}, "method": {"name": "r²SCAN supercell, relaxed in a fixed cell", "program": "dft", "known_error": "It wasn't checked against measurement; in seven tests a larger cell changed it by up to 0.34 eV, and may change it by more where the two atoms aren't neighbours or leave their sites."}, "notes": ["An element's sites are numbered in the order in which the structure lists them."], "structure": {"cell": {"a": 4.075, "b": 10.672, "c": 14.267}, "sites": [["Y", "4c", 0, 0.0461, 0.25], ["Y", "8f", 0, 0.3309, 0.0965], ["Ge", "4a", 0, 0, 0], ["Ge", "4c", 0, 0.7731, 0.25], ["Ge", "8f", 0, 0.3797, 0.6091]], "relaxed_in": "r²SCAN", "starting_structure": "a calculated one from the Materials Project"}, "values": {"energy_to_exchange_two_nearby_atoms_eV": null}, "ground_state": {"method": "r²SCAN", "program": "dft", "energy_above_hull_meV_per_atom": 0, "magnetic_order": "none"}, "notes_on_the_results": {"notes": ["Its energy isn't settled. It moves atoms over 5.0 Å away by up to 0.5 Å, so the whole supercell is changing its structure. A pair that lies 2.13 eV above the cheapest fails a check. It moves atoms over 5.0 Å away by up to 0.9 Å, so the whole supercell is changing its structure. In a supercell of 70 atoms that repeats every 10.7 Å, the calculation gave 2.88 eV for the exchange of Ge1–Y2 (3.05 Å). The swap is set against the supercell relaxed without it, which lies 0.14 eV under the undistorted crystal. A lone swap's energy in this crystal may be very different, so nothing here counts as a value. A learned potential (PET-OMat) gave DFT its first guess."]}, "run_times": {"this_property": ["The learned potential PET-OMat, relaxations of a supercell with an antisite pair, 2 runs (70 atoms): 65 s (6 defect positions) and 70 s (9 defect positions) on 16 vCPUs (Intel Xeon).", "r²SCAN relaxation in a fixed cell, 15 runs (70 atoms, 18 k-points): from 9.2 min (8 steps) to 56 min (11 steps) on 16 vCPUs, summing to 6.6 h.", "r²SCAN single point (14 atoms, 480 k-points): 46 s on 16 vCPUs (AMD EPYC).", "r²SCAN single point (14 atoms, 90 k-points): 13 s on 4 vCPUs (AMD EPYC).", "r²SCAN single point, 5 runs (70 atoms, 96 k-points): 5.1 to 11 min each on 32 vCPUs, summing to 38 min.", "Together these used 126 vCPU-hours.", "Its runs, timed or not, include those on the perfect crystal."]}}